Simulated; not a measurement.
{"material": "amorphous SiO₂/largely crystalline HfO₂ with an oxide layer of 75% Pa and 25% V", "family": "dipole layers between amorphous silica and largely crystalline hafnia", "design": {"dopant": "V", "codopant": "Pa", "share": 75}, "added_cations_1e14_per_cm2": {"Pa": 5.44, "V": 1.81}, "method": "Learned potentials made this structure. NEP89 quenched the two films, and PET-MAD relaxed them, and then, with every mass set to 25 u, melted the middle of the stack at 5000 K, held it at 3200 K for 4.5 ps, cooled it to 1400 K in 9 ps and then to 100 K, and relaxed it. r²SCAN at 500 eV (PAW, Γ point, dipole correction) then relaxed it for up to 12 steps, towards 0.12 eV/Å. Atoms tagged 0 stayed where the potentials put them, and those tagged 2 moved as one body. The undoped stacks' and crystalline oxides' values were calculated beforehand in the DFT code, with the same PAW files. A threshold shift is the vacuum step of a blank, which is the same stack with a layer of HfO₂, less this stack's.", "check_against_measurements": "This method missed its check: for six elements, differences between mean shifts were 0.32 V off, where 0.25 was allowed and predicting no change gives 0.44. That supports a large change's direction, and not its size. The other quantities are unchecked. No measured shift was compared for Pa. No measured shift was compared for V.", "limits": "There is no silicon channel, gate metal or fixed charge, and the layer was put at the interface by hand. The potentials have no explicit long-range electrostatics. PET-MAD's energies favour large dipoles more than r²SCAN's do, so it probably exaggerates differences between layers. The slab's free faces can set its gap. The melt's height is fixed by an assumed volume for each oxide, which the added thickness mostly repeats.", "note": "This is one small glass. Its step scatters from glass to glass by 0.6 to 1.2 V, depending on the layer, so only the mean of many is a prediction. A state's shares are as the DFT code divides it among the atoms, and another division would give other shares.", "zero_of_the_shifts": "The blank only adds HfO₂ to HfO₂, which should shift nothing, yet its vacuum step lies 0.26 ± 0.05 V from that of the stack with no layer, for an unknown cause. So the zero of these shifts is unsure by about that much, and those from the blank were mostly more negative than the measured ones.", "threshold_shift_of_all_cells_V": {"mean": -0.267, "standard_error": 0.06, "cells": 127, "mean_from_the_stack_with_no_layer": -0.001}, "r2SCAN": {"vacuum_step_hafnia_less_silica_eV": -0.298, "slab_gap_eV": 2.423, "highest_filled_state_shares": {"O": 0.91, "Si": 0.0, "Hf": 0.08, "Pa": 0.0, "V": 0.0}, "lowest_empty_state_shares": {"O": 0.23, "Si": 0.0, "Hf": 0.01, "Pa": 0.18, "V": 0.58}, "threshold_shift_V": -1.084, "largest_force_left_eV_per_angstrom": 0.101, "dopants": {"Pa": {"effective_coordination_number": 5.76, "oxygen_bond_angstrom": 2.195, "share_of_its_oxygens_on_Si": 0.08, "share_of_its_oxygens_on_Hf": 0.54}, "V": {"effective_coordination_number": 3.83, "oxygen_bond_angstrom": 1.718, "share_of_its_oxygens_on_Si": 0.25, "share_of_its_oxygens_on_Hf": 0.25}}, "Si_O_Si_bridges": 46, "oxygens_on_one_Si": 4, "O_O_bonds": 0}, "structure_from_the_learned_potentials": {"cell_angstrom": [10.5, 10.5, 30.0], "elements": "O O O O O O O O Si O Si O O O Si O Si O O Si O Si O O Si Si Si O O O Si O O O Si O Si O O O Si O O O O O O O O Si Si Si Si O Si O O O O Si O O Si O Si O Si O O O Si Si Hf O O Hf Hf O O O O Hf O O O O O Hf O Hf O O O O Hf O O Hf O Hf O Hf O O O O O O Hf O O O O Hf Hf Hf O Hf O O Hf O O O Hf O Hf O O O Hf Hf O O Hf O Hf O O O Hf O Hf O O O Pa Pa O O O O Pa Pa O O O O O V O Pa V O O O O Pa O O O O", "tags": "0010101011011011001010000001111001010101011010001010001011110011101010112121222212122121111211212112121222112222121121221121221221221121111212111111111111111111111111111111", "positions_angstrom": [[5.346, 7.885, 5.587], [6.791, 5.822, 5.988], [6.807, 8.629, 9.35], [0.037, 2.566, 6.803], [4.003, 0.383, 15.276], [3.437, 4.273, 8.222], [9.052, 5.716, 12.58], [1.665, 0.792, 5.835], [1.176, 10.229, 12.265], [10.087, 9.98, 12.479], [1.586, 2.216, 6.597], [7.069, 5.196, 9.79], [8.806, 10.231, 10.099], [2.336, 8.826, 7.334], [7.322, 10.187, 9.412], [1.618, 3.289, 9.978], [7.77, 0.373, 6.436], [4.191, 5.452, 5.964], [5.235, 2.602, 12.519], [1.474, 7.513, 7.81], [9.434, 8.608, 15.134], [8.383, 5.905, 6.257], [7.542, 0.557, 8.031], [5.347, 9.317, 7.784], [9.937, 8.491, 6.047], [5.214, 8.133, 8.898], [2.143, 9.734, 5.972], [0.272, 3.711, 12.211], [1.649, 8.979, 11.293], [4.721, 4.779, 10.993], [9.044, 9.314, 11.418], [5.153, 6.782, 7.983], [8.458, 3.424, 8.123], [6.909, 4.116, 16.884], [2.932, 2.97, 9.037], [4.972, 7.269, 10.301], [5.375, 6.476, 6.386], [6.528, 6.183, 12.172], [8.534, 5.994, 7.882], [7.61, 9.166, 12.16], [9.028, 3.075, 6.625], [2.839, 3.337, 12.27], [9.694, 4.888, 10.094], [8.937, 9.77, 6.137], [0.92, 6.26, 11.675], [9.098, 7.178, 5.511], [3.725, 9.862, 5.532], [1.899, 6.135, 7.03], [6.317, 0.339, 10.545], [8.52, 4.809, 8.993], [5.876, 5.887, 10.721], [2.922, 4.879, 6.791], [5.168, 9.394, 6.155], [10.449, 7.977, 7.502], [6.552, 2.491, 13.458], [0.84, 8.941, 5.268], [5.086, 9.965, 12.785], [1.339, 1.231, 11.67], [6.21, 2.328, 15.017], [1.487, 2.843, 11.534], [6.382, 10.398, 5.722], [2.355, 1.893, 7.984], [0.866, 7.642, 10.792], [4.062, 2.468, 10.08], [6.506, 10.394, 12.127], [8.192, 1.866, 5.928], [4.271, 3.316, 11.485], [2.261, 3.598, 6.0], [1.577, 7.272, 9.388], [8.988, 4.465, 5.773], [10.2, 5.143, 11.624], [7.554, 5.434, 13.182], [3.945, 2.482, 24.306], [6.681, 0.684, 21.058], [2.656, 4.235, 24.676], [6.025, 7.797, 18.931], [1.28, 4.234, 23.207], [0.157, 9.484, 22.91], [7.937, 5.977, 22.716], [7.932, 9.479, 22.715], [1.674, 4.278, 17.249], [3.942, 9.482, 24.307], [9.739, 9.655, 17.809], [5.41, 5.983, 22.909], [5.096, 7.732, 24.728], [6.83, 4.332, 21.125], [2.683, 9.482, 22.724], [5.539, 4.447, 19.484], [9.949, 7.074, 17.175], [0.428, 4.434, 19.07], [8.837, 1.703, 18.545], [7.901, 7.731, 24.668], [8.47, 7.739, 19.427], [4.331, 4.256, 17.889], [1.279, 7.735, 23.208], [9.167, 4.038, 20.192], [2.651, 0.732, 24.678], [2.78, 9.569, 20.544], [0.988, 2.426, 19.204], [3.947, 5.982, 24.304], [1.45, 0.701, 21.044], [6.531, 4.234, 23.202], [4.451, 9.157, 19.442], [10.342, 7.735, 24.732], [5.098, 4.233, 24.729], [2.653, 7.735, 24.68], [9.604, 4.322, 17.485], [1.517, 4.262, 20.98], [9.19, 9.482, 24.299], [2.687, 5.986, 22.723], [0.16, 2.485, 22.91], [5.406, 9.485, 22.912], [4.669, 6.384, 19.909], [9.192, 2.484, 24.3], [5.357, 0.63, 19.365], [0.039, 0.575, 19.374], [5.093, 0.734, 24.731], [2.676, 2.376, 20.481], [7.9, 0.735, 24.664], [10.34, 0.733, 24.728], [0.176, 7.897, 18.979], [1.945, 7.731, 21.025], [7.903, 4.236, 24.677], [10.221, 6.19, 20.018], [6.523, 0.734, 23.199], [7.934, 2.491, 22.716], [8.083, 9.472, 20.623], [0.163, 5.985, 22.915], [10.345, 4.232, 24.73], [1.914, 6.099, 18.888], [1.277, 0.734, 23.206], [9.192, 5.981, 24.302], [3.838, 8.279, 14.66], [7.359, 5.992, 14.673], [6.526, 7.734, 23.198], [6.775, 7.758, 21.078], [2.885, 5.891, 20.646], [3.968, 3.994, 20.641], [5.677, 1.164, 17.332], [2.685, 2.48, 22.725], [8.267, 5.97, 20.563], [5.408, 2.485, 22.911], [7.997, 2.443, 20.525], [6.86, 9.729, 18.985], [3.553, 1.76, 18.618], [7.436, 3.81, 13.147], [0.635, 7.297, 15.155], [0.534, 3.676, 15.517], [7.228, 1.109, 12.932], [7.827, 10.467, 16.061], [3.964, 0.794, 20.871], [9.875, 5.504, 15.111], [3.903, 2.361, 16.516], [3.313, 5.873, 16.866], [3.863, 4.017, 15.431], [10.076, 9.221, 20.371], [2.026, 9.994, 13.606], [1.747, 2.1, 15.686], [7.011, 5.812, 18.919], [8.606, 9.108, 16.593], [1.935, 7.67, 16.634], [8.171, 5.756, 16.658], [3.8, 9.766, 14.057], [9.772, 7.977, 10.825], [1.879, 5.677, 14.936], [6.366, 2.565, 19.288], [1.554, 9.586, 18.962], [7.611, 2.078, 16.775], [7.364, 7.949, 17.032], [4.899, 7.036, 17.327], [9.244, 2.555, 15.454], [9.198, 0.863, 20.859]]}, "structure_after_r2SCAN": {"cell_angstrom": [10.5, 10.5, 30.0], "elements": "O O O O O O O O Si O Si O O O Si O Si O O Si O Si O O Si Si Si O O O Si O O O Si O Si O O O Si O O O O O O O O Si Si Si Si O Si O O O O Si O O Si O Si O Si O O O Si Si Hf O O Hf Hf O O O O Hf O O O O O Hf O Hf O O O O Hf O O Hf O Hf O Hf O O O O O O Hf O O O O Hf Hf Hf O Hf O O Hf O O O Hf O Hf O O O Hf Hf O O Hf O Hf O O O Hf O Hf O O O Pa Pa O O O O Pa Pa O O O O O V O Pa V O O O O Pa O O O O", "tags": "0010101011011011001010000001111001010101011010001010001011110011101010112121222212122121111211212112121222112222121121221121221221221121111212111111111111111111111111111111", "positions_angstrom": [[5.346, 7.885, 5.587], [6.791, 5.822, 5.988], [6.821, 8.615, 9.329], [0.037, 2.566, 6.803], [4.374, 0.345, 15.204], [3.437, 4.273, 8.222], [9.132, 5.754, 12.429], [1.665, 0.792, 5.835], [1.321, 10.258, 12.234], [10.222, 10.098, 12.366], [1.586, 2.216, 6.597], [7.1, 5.212, 9.812], [8.89, 10.18, 10.008], [2.336, 8.826, 7.334], [7.378, 10.156, 9.387], [1.632, 3.322, 9.958], [7.77, 0.373, 6.436], [4.191, 5.452, 5.964], [5.265, 2.57, 12.543], [1.474, 7.513, 7.81], [10.218, 8.863, 14.872], [8.383, 5.905, 6.257], [7.542, 0.557, 8.031], [5.347, 9.317, 7.784], [9.937, 8.491, 6.047], [5.214, 8.133, 8.898], [2.143, 9.734, 5.972], [0.314, 3.684, 12.164], [1.797, 8.91, 11.393], [4.798, 4.789, 11.052], [9.177, 9.353, 11.375], [5.153, 6.782, 7.983], [8.458, 3.424, 8.123], [7.754, 4.219, 16.919], [2.932, 2.97, 9.037], [4.978, 7.28, 10.302], [5.375, 6.476, 6.386], [6.592, 6.29, 12.175], [8.534, 5.994, 7.882], [7.754, 9.215, 12.137], [9.028, 3.075, 6.625], [2.875, 3.375, 12.263], [9.76, 4.867, 10.022], [8.937, 9.77, 6.137], [1.038, 6.195, 11.606], [9.098, 7.178, 5.511], [3.725, 9.862, 5.532], [1.899, 6.135, 7.03], [6.421, 0.36, 10.516], [8.52, 4.809, 8.993], [5.915, 5.925, 10.747], [2.922, 4.879, 6.791], [5.168, 9.394, 6.155], [10.449, 7.977, 7.502], [6.678, 2.563, 13.364], [0.84, 8.941, 5.268], [5.217, 9.962, 12.703], [1.518, 1.226, 11.571], [6.568, 2.513, 14.962], [1.546, 2.846, 11.503], [6.382, 10.398, 5.722], [2.355, 1.893, 7.984], [0.982, 7.621, 10.81], [4.072, 2.494, 10.092], [6.647, 10.429, 12.086], [8.192, 1.866, 5.928], [4.324, 3.328, 11.504], [2.261, 3.598, 6.0], [1.652, 7.309, 9.379], [8.988, 4.465, 5.773], [10.285, 5.119, 11.549], [7.675, 5.468, 13.071], [4.888, 2.644, 24.044], [7.605, 0.851, 20.802], [3.599, 4.397, 24.414], [6.901, 7.968, 18.672], [2.222, 4.396, 22.944], [1.1, 9.646, 22.647], [8.88, 6.139, 22.453], [8.874, 9.641, 22.452], [2.555, 4.248, 17.054], [4.884, 9.644, 24.044], [10.593, 9.852, 17.534], [6.353, 6.145, 22.646], [6.038, 7.894, 24.465], [7.734, 4.5, 20.8], [3.626, 9.644, 22.461], [6.507, 4.58, 19.084], [10.556, 7.382, 16.851], [1.349, 4.581, 18.876], [9.716, 1.893, 18.291], [8.844, 7.893, 24.405], [9.384, 7.944, 19.167], [5.188, 4.35, 17.547], [2.221, 7.897, 22.945], [10.088, 4.226, 19.958], [3.593, 0.894, 24.415], [3.65, 9.718, 20.281], [1.871, 2.592, 19.036], [4.89, 6.144, 24.042], [2.358, 0.848, 20.796], [7.473, 4.396, 22.939], [5.337, 9.307, 19.203], [11.285, 7.897, 24.469], [6.04, 4.395, 24.466], [3.596, 7.897, 24.417], [10.554, 4.668, 17.224], [2.461, 4.427, 20.765], [10.133, 9.644, 24.036], [3.63, 6.148, 22.46], [1.102, 2.646, 22.648], [6.349, 9.646, 22.649], [5.652, 6.492, 19.64], [10.135, 2.645, 24.037], [6.229, 0.758, 19.166], [0.935, 0.766, 19.13], [6.036, 0.895, 24.468], [3.586, 2.542, 20.275], [8.843, 0.897, 24.401], [11.283, 0.895, 24.465], [1.045, 8.122, 18.624], [2.908, 7.86, 20.719], [8.846, 4.398, 24.414], [11.153, 6.395, 19.669], [7.466, 0.896, 22.936], [8.876, 2.653, 22.453], [9.004, 9.645, 20.372], [1.105, 6.147, 22.652], [11.287, 4.394, 24.467], [2.958, 6.037, 18.654], [2.219, 0.896, 22.943], [10.134, 6.143, 24.039], [3.874, 8.272, 14.533], [7.672, 5.914, 14.609], [7.469, 7.896, 22.935], [7.701, 7.912, 20.806], [3.892, 6.01, 20.416], [4.929, 4.114, 20.274], [6.405, 1.24, 17.115], [3.628, 2.642, 22.462], [9.197, 6.168, 20.295], [6.35, 2.646, 22.648], [8.912, 2.607, 20.263], [7.755, 9.896, 18.736], [4.38, 1.923, 18.418], [7.484, 3.865, 12.86], [1.383, 7.535, 15.05], [1.233, 3.859, 15.398], [7.344, 1.167, 12.862], [8.624, 10.608, 15.873], [4.866, 0.938, 20.652], [10.515, 5.785, 14.851], [4.502, 2.488, 16.344], [4.097, 5.989, 16.672], [4.369, 4.097, 15.196], [11.007, 9.401, 20.084], [2.214, 10.135, 13.578], [2.302, 2.19, 15.541], [7.959, 6.026, 18.626], [9.417, 9.235, 16.39], [2.489, 7.734, 16.769], [8.885, 5.902, 16.406], [3.985, 9.817, 13.986], [9.906, 7.996, 10.848], [2.536, 5.859, 14.941], [7.282, 2.655, 19.002], [2.454, 9.809, 18.669], [8.281, 2.146, 16.649], [8.116, 8.074, 16.762], [5.689, 7.148, 17.102], [9.815, 2.896, 15.343], [10.114, 1.034, 20.618]]}, "run_times": ["melt and quench of 2 cells with the learned potential PET-MAD, 64 runs (172 atoms): 1,989 to 6,439 s each on 4 vCPUs (AMD EPYC, Intel Xeon).", "r²SCAN relaxation, 128 runs (172 atoms): 423 to 2,079 s each on 16 vCPUs (AMD EPYC, Intel Xeon).", "HSE06 single point, 4 runs (172 atoms): 623 to 1,666 s each on 16 vCPUs (AMD EPYC, Intel Xeon)."]}